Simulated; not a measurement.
{"material": "LuPt2Si2", "space_group": "I4/mmm (139)", "method": "Plane-wave PAW DFT in our DFT code, on a perfect, fully ordered crystal, which may really be disordered, or stable only at another pressure or temperature. The main method, r²SCAN, relaxed it at 0 K within its space group, and searched its primitive cell for a lower electronic or magnetic state. Its Fermi surface is in r²SCAN, PBEsol, LAK (the meta-GGA of Lebeda, Aschebrock and Kümmel), HSE06 and r²SCAN with spin–orbit coupling, all from that structure and any moments, with no further search. Spin–orbit coupling is left out unless it's named. The interpolated bands were cut into sheets at a row of energies, for a thermal mean at 295 K, and Chambers's formula was summed over the electrons' semiclassical orbits on them, without magnetic breakdown. Except in any section on phonons, the scattering isn't calculated. Every state is assumed to have either the same mean free path λ or the same relaxation time, whose size then cancels from the weak-field Hall coefficient.", "definitions": "The Hall tensor R is that of E = (R B) × J, and is negative for electrons. Its mean is a third of its trace. The Hall density is 1/|eR|, from that mean, and counts the carriers only for a single round pocket. ρλ is the resistivity times an equal path, and its mean is that of the mean conductivity. The Hall mobility is the size of the mean R over the mean resistivity, so in an anisotropic metal it mixes directions. It's left out where the anisotropy is extreme, or puts it above the mobility for every choice of axes. The ballistic conductance is per area of the named plane. x lies along a, y in the plane of a and b, and z at right angles to both.", "tests": "Our tests, as shares of a Hall tensor's largest component (or of 0.5e-10 m³/C, if that is more), for assumed scattering: in the main method, finer meshes and sheets moved about 4,000 metals' tensors at 0 K by a median 0.3%, about one in 100 by over 10%, and the worst by 56%. Our own sum over the triangles stands in for the orbits where the usual sheets failed, where ρλ differs over tenfold between directions, or where the tensors at 0 and 295 K lie very far apart. In PBEsol, VASP with BoltzTraP2 repeated 131 cells of up to 8 atoms within a median 2.5% for equal paths and 5% for equal times, though a tenth were over about 20% off, and the worst 73%. The finer settings moved the mean transverse magnetoresistance at 100 T nm by a median 0.3% of itself and up to 20%, where it's over 0.001%. HSE06's k-mesh is twice as coarse as the others', and neither it nor the phonons' meshes were tested.", "lab_check": "Our Hall coefficients missed their lab check, which was fixed beforehand for equal paths. In 15 nonmagnetic compounds at room temperature, two of them silicides and none an aluminide, the main method's differed from the measured ones by a median 59%, with one sign wrong, and 5 of 14 elements' signs were wrong too. For equal times the compounds' differed by 57%, with no sign wrong. With the phonons' own scattering they differed by 39%, with no sign wrong, in the 14 that gave a value. Most of the measurements are of films or were read off figures, and three doubtful ones were left out. Other studies of three of our worst misses, which we looked for only afterwards, differ from those used by up to tenfold and lie nearer to ours, so these figures may overstate our errors up to twofold.", "series": ["Crystals in I4/mmm with 1 Lu, 2 Si and 2 X in the primitive cell: Hall coefficients"], "doubts": ["Some of these results are doubtful; see the notes after them."], "with_the_phonons'_scattering": "Its phonons weren't calculated, so its stability is unchecked too.", "Hall_coefficient_at_295_K_for_assumed_scattering_1e-10_m3_C": {"r²SCAN": {"equal_mean_free_paths": {"field along a": 1.94, "field along c": 0.306, "mean": 1.4}, "equal_relaxation_times": {"field along a": 1.74, "field along c": -0.883, "mean": 0.866}}, "PBEsol": {"equal_mean_free_paths": {"field along a": 1.86, "field along c": 0.497, "mean": 1.41}, "equal_relaxation_times": {"field along a": 1.84, "field along c": -0.562, "mean": 1.04}}, "LAK": {"equal_mean_free_paths": {"field along a": 1.99, "field along c": 0.313, "mean": 1.43}, "equal_relaxation_times": {"field along a": 1.63, "field along c": -0.921, "mean": 0.781}}, "HSE06": {"equal_mean_free_paths": {"field along a": 2.27, "field along c": 0.107, "mean": 1.55}, "equal_relaxation_times": {"field along a": 1.61, "field along c": -1.14, "mean": 0.694}}, "r²SCAN with spin–orbit coupling": {"equal_mean_free_paths": {"field along a": 2.38, "field along c": 0.362, "mean": 1.71}, "equal_relaxation_times": {"field along a": 1.97, "field along c": -0.698, "mean": 1.08}}}, "its_mean_for_equal_paths": {"sign": "All 5 methods with a value have it positive, though they share that assumption.", "range_across_methods_1e-10_m3_C": 0.31, "as_percent_of_their_mean_size": 21.0}, "from_that_mean": {"r²SCAN": {"sign": "as of holes", "Hall_density_1e22_per_cm3": 4.47, "Hall_density_per_atom": 0.747, "Hall_mobility_for_each_nm_of_path_cm2_V_s": 1.24}, "PBEsol": {"sign": "as of holes", "Hall_density_1e22_per_cm3": 4.43, "Hall_density_per_atom": 0.741, "Hall_mobility_for_each_nm_of_path_cm2_V_s": 1.26}, "LAK": {"sign": "as of holes", "Hall_density_1e22_per_cm3": 4.36, "Hall_density_per_atom": 0.729, "Hall_mobility_for_each_nm_of_path_cm2_V_s": 1.27}, "HSE06": {"sign": "as of holes", "Hall_density_1e22_per_cm3": 4.03, "Hall_density_per_atom": 0.674, "Hall_mobility_for_each_nm_of_path_cm2_V_s": 1.37}, "r²SCAN with spin–orbit coupling": {"sign": "as of holes", "Hall_density_1e22_per_cm3": 3.65, "Hall_density_per_atom": 0.611, "Hall_mobility_for_each_nm_of_path_cm2_V_s": 1.4}}, "by_band_in_r²SCAN_for_equal_paths": {"about": "The bands near the Fermi level, upwards in energy, but for those with next to no part. Two that a screw axis sticks together on a face of the zone count as one.", "bands": [{"percent_of_the_conductivity": 19.2, "part_of_the_mean_Hall_coefficient_1e-10_m3_C": 1.62}, {"percent_of_the_conductivity": 58.7, "part_of_the_mean_Hall_coefficient_1e-10_m3_C": 0.762}, {"percent_of_the_conductivity": 22.1, "part_of_the_mean_Hall_coefficient_1e-10_m3_C": -0.984}]}, "magnetoresistance": {"about": "The rise of the resistivity in a field, in % and to no finer than 0.001, for equal paths. It depends only on the field times the path. A mean is over fields and currents along x, y and z. These values have no lab check.", "transverse_mean": {"r²SCAN": {"100 T nm": 0.85, "1000 T nm": 32.0}, "PBEsol": {"100 T nm": 0.81, "1000 T nm": 31.0}, "LAK": {"100 T nm": 0.88, "1000 T nm": 32.0}, "HSE06": {"100 T nm": 0.89, "1000 T nm": 32.0}, "r²SCAN with spin–orbit coupling": {"100 T nm": 0.67, "1000 T nm": 30.0}}, "longitudinal_mean": {"r²SCAN": {"100 T nm": 0.32, "1000 T nm": 11.0}, "PBEsol": {"100 T nm": 0.31, "1000 T nm": 11.0}, "LAK": {"100 T nm": 0.33, "1000 T nm": 11.0}, "HSE06": {"100 T nm": 0.34, "1000 T nm": 11.0}, "r²SCAN with spin–orbit coupling": {"100 T nm": 0.23, "1000 T nm": 9.6}}, "in_r²SCAN_at_100_T_nm": {"field along x": {"current along x": 0.36, "current along y": 0.77, "current along z": 1.2}, "field along y": {"current along x": 0.77, "current along y": 0.36, "current along z": 1.2}, "field along z": {"current along x": 0.65, "current along y": 0.65, "current along z": 0.24}}}, "Fermi_surface": {"r²SCAN": {"rho_lambda_1e-16_ohm_m2": {"along a": 12.6, "along c": 9.19, "mean": 11.2}, "mean_speed_1e5_m_s": 6.17, "ballistic_conductance_1e15_S_m2": {"(001)": 0.724, "(100)": 0.619, "(110)": 0.606, "(101)": 0.651, "(111)": 0.625}}, "PBEsol": {"rho_lambda_1e-16_ohm_m2": {"along a": 12.4, "along c": 9.21, "mean": 11.1}, "mean_speed_1e5_m_s": 5.85, "ballistic_conductance_1e15_S_m2": {"(001)": 0.726, "(100)": 0.625, "(110)": 0.617, "(101)": 0.658, "(111)": 0.636}}, "LAK": {"rho_lambda_1e-16_ohm_m2": {"along a": 12.7, "along c": 9.29, "mean": 11.3}, "mean_speed_1e5_m_s": 6.16, "ballistic_conductance_1e15_S_m2": {"(001)": 0.717, "(100)": 0.618, "(110)": 0.603, "(101)": 0.648, "(111)": 0.623}}, "HSE06": {"rho_lambda_1e-16_ohm_m2": {"along a": 13.0, "along c": 9.0, "mean": 11.3}, "mean_speed_1e5_m_s": 6.89, "ballistic_conductance_1e15_S_m2": {"(001)": 0.733, "(100)": 0.611, "(110)": 0.592, "(101)": 0.643, "(111)": 0.613}}, "r²SCAN with spin–orbit coupling": {"rho_lambda_1e-16_ohm_m2": {"along a": 13.5, "along c": 10.3, "mean": 12.2}, "mean_speed_1e5_m_s": 5.9, "ballistic_conductance_1e15_S_m2": {"(001)": 0.653, "(100)": 0.568, "(110)": 0.569, "(101)": 0.596, "(111)": 0.586}}}, "at_0_K": {"Hall_coefficient_1e-10_m3_C": {"r²SCAN": {"equal_mean_free_paths": {"field along a": 1.97, "field along c": 0.371, "mean": 1.44}, "equal_relaxation_times": {"field along a": 1.77, "field along c": -0.851, "mean": 0.896}}}, "largest_change_of_a_component_with_finer_meshes_and_sheets_in_r²SCAN": {"equal_mean_free_paths": {"1e-10_m3_C": 0.002, "percent_of_the_largest_component": 0.1}, "equal_relaxation_times": {"1e-10_m3_C": 0.0, "percent_of_the_largest_component": 0.0}}}, "copper_calculated_likewise": {"Hall_coefficient_at_295_K_1e-10_m3_C": {"with_the_phonons'_scattering": {"r²SCAN": -0.399, "PBEsol": -0.389, "RPBE": -0.477}, "equal_mean_free_paths": {"r²SCAN": -0.357, "PBEsol": -0.358, "LAK": -0.35, "HSE06": -0.375}, "equal_relaxation_times": {"r²SCAN": -0.452, "PBEsol": -0.453, "LAK": -0.444, "HSE06": -0.472}}, "transverse_magnetoresistance_at_100_T_nm_percent": {"r²SCAN": 0.027, "PBEsol": 0.027, "LAK": 0.027, "HSE06": 0.028}}, "structure_in_r²SCAN": {"conventional_cell": {"lengths_A": [4.1409, 4.1409, 9.7517], "angles_deg": [90.0, 90.0, 90.0]}, "primitive_vectors_A": [[-2.0704, 2.0704, 4.8759], [2.0704, -2.0704, 4.8759], [2.0704, 2.0704, -4.8759]], "fractional_sites": [["Lu", 0.0, 0.0, 0.0], ["Pt", 0.75, 0.25, 0.5], ["Pt", 0.25, 0.75, 0.5], ["Si", 0.3827, 0.3827, 0.0], ["Si", 0.6173, 0.6173, 0.0]]}, "notes_on_the_results": {"doubts": ["For a field along at least one axis, the Hall coefficient's sign depends on the scattering."]}, "run_times": ["r²SCAN relaxation of the crystal, with a search for lower electronic states, in our DFT code (5 atoms): 706 s on 32 vCPUs (Intel Xeon).", "r²SCAN Fermi sheets at 295 K, with their orbits in a magnetic field, in our DFT code (5 atoms): 209 s on 16 vCPUs (Intel Xeon).", "r²SCAN Fermi sheets at 0 K, with their orbits in a magnetic field, in our DFT code, 2 runs (5 atoms): 69 to 92 s each on 16 vCPUs (AMD EPYC 9755, Intel Xeon).", "PBEsol Fermi sheets at 295 K, with their orbits in a magnetic field, in our DFT code (5 atoms): 129 s on 16 vCPUs (AMD EPYC).", "LAK Fermi sheets at 295 K, with their orbits in a magnetic field, in our DFT code (5 atoms): 167 s on 16 vCPUs (AMD EPYC).", "HSE06 Fermi sheets at 295 K, with their orbits in a magnetic field, in our DFT code (5 atoms): 270 s on 16 vCPUs (Intel Xeon).", "r²SCAN with spin–orbit coupling Fermi sheets at 295 K, with their orbits in a magnetic field, in our DFT code (5 atoms): 177 s on 16 vCPUs (Intel Xeon)."]}